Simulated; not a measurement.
{"formula": "ZnS", "space_group": "F-43m", "property": "sound speeds, the Debye temperature, and rough estimates of the thermal conductivity", "method": {"name": "Christoffel's equation for sound, starting from the crystal as relaxed in MS2", "program": "VASP 6.6.1", "run_in": "MS2", "by_quantity": ["Debye temperature, longitudinal speed of sound, transverse speed of sound: MS2, from the elastic constants"], "in_general": "The elastic constants, from strained cells in the ground state's own method, give the speeds and the Debye temperature. Cahill's model gives the conductivity of a glass, and Slack's formula a rough one for the crystal, with no scattering calculated and the anharmonicity guessed from Poisson's ratio. In our test on 51 measured crystals, with r²SCAN's elastic constants, Slack's was typically off by a factor of 2.6, either way. The ground state's own program gives the stresses. Our own scripts fit the elastic constants to them, and apply the published formulas."}, "values": {"longitudinal_sound_speed_of_a_polycrystal_in_km/s": 5.52, "shear_sound_speed_of_a_polycrystal_in_km/s": 2.91, "Debye_mean_of_the_sound_speeds_in_km/s": 3.21, "highest_sound_speed_in_any_direction_in_km/s": 5.92, "lowest_sound_speed_in_any_direction_in_km/s": 2.25, "acoustic_impedance_of_a_polycrystal_in_MRayl": 22.9, "Debye_temperature_from_the_elastic_constants_in_K": 355, "least_lattice_thermal_conductivity_at_300_K_by_Cahill's_model_in_W/(m_K)": 0.79, "lattice_thermal_conductivity_at_300_K_by_Slack's_formula_in_W/(m_K)": 11.4}, "structure": {"cell": {"a": 5.381}, "sites": [["Zn", "4a", 0, 0, 0], ["S", "4c", 0.25, 0.25, 0.25]], "relaxed_in": "MS2", "starting_structure": "a measured one from the Crystallography Open Database"}, "notes_on_the_results": {"notes": ["Sound, from the elastic constants by VASP's MS2: in a polycrystal 5.52 km/s lengthwise and 2.91 in shear, from a bulk modulus of 79.7 GPa, a shear modulus of 35.1 GPa and a density of 4.15 g/cm³. Its acoustic impedance is 22.9 MRayl.", "The three waves' speeds in km/s are 5.09, 3.45 and 3.45 along a. Over all directions they range from 2.25 to 5.92.", "Debye temperature: 355 K, from a mean speed of 3.21 km/s, which is over the single crystal's directions and weights the slowest waves most.", "Cahill's model gives 0.79 W/(m K) at 300 K for the conductivity that its lattice would have as a glass, which is roughly the least that it could have.", "Slack's formula gives 11 W/(m K) at 300 K, for 2 atoms in the primitive cell and a Grüneisen parameter of 1.82, which is only guessed from Poisson's ratio, 0.31. No scattering of phonons was calculated."]}, "run_times": {"this_calculation": ["The learned potential PET-OMat, finite-difference Hessian to precondition DFT's relaxation, 2 runs (2 atoms): 10 to 11 s each on 4 vCPUs (AMD EPYC).", "VASP, MS2 relaxation in a fixed cell for the elastic constants, 2 runs (2 atoms, 8×8×8 k-mesh): 1.7 min (2 steps) and 2.2 min (3 steps) on 4 vCPUs (Intel Xeon).", "Together these used 17 vCPU-minutes."]}}